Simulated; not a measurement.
{"formula": "Ce2Ti2SiO9", "space_group": "C2/m", "property": "refractive index and optical absorption", "method": {"name": "r²SCAN+U by independent particles, moved to HSE06's gap, without excitons, local fields, phonons or spin–orbit coupling", "program": "dft", "known_error": "We have no test on magnets, and in our tests on 54 other crystals with direct gaps over 1.2 eV, it missed the refractive index measured below the gap by 3% on average."}, "notes": ["Spin–orbit coupling, which is left out, splits a partly filled f shell, and may change the gap and this spectrum markedly.", "The onsets share the error of HSE06's gap. We have no test on such magnets, and in our tests on 44 magnetic insulators of 3d metals HSE06 missed the measured gap by 0.7 eV on average.", "The remaining notes are on the crystal's structure and ground state.", "In our tests on UO₂, CeO₂ and CeF₃, the gap in r²SCAN+U was about 1 to 3 eV too narrow (against the measured gaps in Chen and Kaltsoyannis, J. Phys. Chem. C 126, 11426, 2022; Lukens et al., Chemical Science, 2023; and Itoh et al., Journal of Luminescence, 2009).", "r²SCAN+U can choose the wrong magnetic order, or give one to a crystal that really has none."], "caution": "Some of these results are doubtful; see the notes after them.", "values": {"refractive_index_at_long_wavelengths": 2.05, "electronic_permittivity": 4.21, "refractive_index_at_589_nm": 2.18, "refractive_index_at_589_nm_by_polarisation": {"perpendicular to the ab plane": 2.14, "along a": 2.2, "along b": 2.22}, "birefringence_at_long_wavelengths": 0.08, "birefringence_at_589_nm": 0.083, "abbe_number": null, "onset_of_direct_absorption_at_1_per_μm_eV": 2.06, "onset_above_band_gap_eV": 0.01, "onset_of_direct_absorption_at_10_per_μm_eV": 5.34, "direct_absorption_at_589_nm_per_μm": 4.0, "efficiency_of_an_ideal_solar_cell_0.5_μm_thick_by_direct_absorption_percent": 16.3}, "structure": {"cell": {"a": 16.933, "b": 5.741, "c": 7.61, "beta": 111.17}, "sites": [["Ce", "4i", 0.1045, 0, 0.6929], ["Ce", "4i", 0.2102, 0, 0.3031], ["Ti", "4g", 0, 0.2422, 0], ["Ti", "4i", 0.4172, 0, 0.549], ["Si", "4i", 0.3371, 0, 0.0205], ["O", "4h", 0, 0.2759, 0.5], ["O", "4i", 0.0236, 0, 0.1796], ["O", "4i", 0.2427, 0, 0.8722], ["O", "4i", 0.3466, 0, 0.2391], ["O", "4i", 0.473, 0, 0.8137], ["O", "8j", 0.1183, 0.2576, 0.0154], ["O", "8j", 0.1614, 0.2586, 0.4816]], "relaxed_in": "r²SCAN+U (U = 1 eV on Ce and 1.4 eV on Ti)", "starting_structure": "a calculated one from the Materials Project"}, "ground_state": {"method": "r²SCAN+U", "program": "dft", "energy_above_hull_meV_per_atom": 1, "magnetic_order": "antiferromagnetic", "kind_of_order_is_decided_in_this_method": false}, "notes_on_the_results": {"notes": ["Every transition is moved up by 1.50 eV, which makes the least direct gap 2.06 eV, as in HSE06. That is also its band gap, to within 0.02 eV.", "The transition across r²SCAN+U's least direct gap, at Γ, is weak: its Kane energy 2|p|²/m is 0.01 eV, as a mean over polarisations. No transition at that point up to 3.0 eV higher has a mean Kane energy of 1 eV.", "The polarisations' onsets lie close together: their spread, from where one reaches 1 per μm to where all do, is 0.06 eV.", "Up to 9 eV, the mean ε₂, smoothed, has peaks of 0.45 at 2.2 eV and 4.5 at 6.5 eV.", "Light of 589 nm lies above the direct gap, so the index there is the real part of a complex one, which we haven't tested and which can change fast with the wavelength. The mean index doesn't rise from 656 nm to 486, where it is 2.13 and 2.07, so it has no Abbe number.", "Sunlight (AM1.5G) offers 13.6 mA/cm² above the band gap of 2.04 eV, of which a film 500 nm thick on a mirror, with no reflection at its front, absorbs 10.2. With only the radiative loss of a perfect absorber with that gap, a film's efficiency would be 16.3%. That is as uncertain as the absorption near the edge.", "The shift exceeds the gap that it corrects, so the strength of the absorption near the edge is uncertain. Where that absorption is strong, the index is uncertain too, even at long wavelengths. In a magnet one shift for all transitions is crude, and those within an ion's own shell, which colour many such crystals, are missing. r²SCAN+U misplaces the f levels of Ce, so the transitions from or to them are unreliable.", "The remaining notes are on the crystal's structure and ground state.", "The magnetic order is undecided, since the lowest states are too close to rank with confidence."]}, "run_times": {"this_property": ["HSE06 single point with band energies, with its SCF unconverged, 2 runs (28 atoms, 30 k-points, bands at 5 k-points, spin-polarised): 2.1 to 4.0 min each on 16 vCPUs (AMD EPYC).", "PBEsol+U single point, 2 runs (28 atoms, 9 k-points, spin-polarised): 38 s to 4.0 min each on 4 vCPUs (AMD EPYC).", "PBEsol+U search for the lowest filling of the orbitals (28 atoms, 9 k-points, spin-polarised, light settings): 1.9 min on 4 vCPUs (AMD EPYC).", "HSE06 single point with band energies (28 atoms, 30 k-points, bands at 5 k-points, spin-polarised): 18 min on 16 vCPUs (AMD EPYC).", "r²SCAN+U single point with independent-particle optics, 2 runs (28 atoms, 120 k-points, spin-polarised): 3.5 min (1 k-point for the optics, 104 empty bands) and 43 min (146 empty bands) on 16 vCPUs (AMD EPYC).", "Together these used 19 vCPU-hours."]}}